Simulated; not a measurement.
{"formula": "RbMnRuCl6", "space_group": "P312", "property": "magnetocrystalline anisotropy and orbital moments", "method": {"name": "r²SCAN with spin–orbit coupling, by second variation with a local stand-in for r²SCAN's exchange–correlation kernel in the spins' response", "program": "dft", "known_error": "Our tests hardly cover such a crystal, and so don't give its error."}, "notes": ["Orbital moments are means over a site's atoms, within atomic spheres, in second variation, and positive where parallel to the atom's spin.", "With 4d and 5d ions we have set three insulators against measurements, whose sizes are uncertain by a factor of two or three. For SrRu₂O₆ and NaOsO₃ r²SCAN gave the measured easy axis, but a smaller size, by up to about five times, or fifteen with canting left out. For (NH₄)₂ReF₆, with rubidium standing in for its ammonium, it gave about twice the size that a powder's susceptibility suggests, and the other sign.", "The finest k-mesh has 640 points, with 142 empty bands and a smearing of 0.05 eV.", "The anisotropy is for 0 K, and includes the dipolar energy. We haven't tested the orbital moments against measurements.", "The remaining notes are on the crystal's structure and ground state.", "r²SCAN+U+rVV10 can choose the wrong magnetic order, or give one to a crystal that really has none."], "caution": "Some of these results are doubtful; see the notes after them.", "values": {"anisotropy_constant_MJ_per_m3": 0.37, "anisotropy_energy_meV_per_magnetic_atom": 0.3, "easy_axis": "[0.43 0 1]", "hard_axis": "[3 0 −1]", "direction_is_clear_of_the_known_error": null, "spin_magnetisation_T": 0.18, "orbital_moments_μB": {"spins along [0.43 0 1]": {"Mn": 0.003, "Ru": 0.115, "Cl": -0.003}, "spins along [120]": {"Mn": 0.003, "Ru": 0.119, "Cl": -0.002}}}, "structure": {"cell": {"a": 6.338, "c": 7.273}, "sites": [["Rb", "1a", 0, 0, 0], ["Mn", "1d", "1/3", "2/3", 0.5], ["Ru", "1f", "2/3", "1/3", 0.5], ["Cl", "6l", 0.3748, 0.0188, 0.6906]], "relaxed_in": "r²SCAN+U+rVV10 (U = 1.7 eV on Mn)", "starting_structure": "a calculated one from the Alexandria database"}, "ground_state": {"method": "r²SCAN+U+rVV10", "program": "dft", "energy_above_hull_meV_per_atom": 46, "magnetic_order": "ferrimagnetic"}, "notes_on_the_results": {"notes": ["In the calculated order, spins are opposed in all of the Mn–Ru pairs at 3.66 Å. The real crystal's pattern can be another.", "These values may be far off, even in sign, since it is an insulator whose Ru has 3 of one spin's d orbitals, and 2 of the other's, over 80% full.", "Spin–orbit coupling is added to the collinear state by second variation. In r²SCAN the spin moments within atomic spheres are Mn 4.43, Ru −0.71 μB. This calculation leaves out the U, so its moments and gap differ from the ground state's. The magnetic atoms are taken to be those of Mn and Ru. Without spin–orbit coupling, and on a rough k-mesh, the gap is about 0.5 eV.", "The easiest direction comes out as [0.43 0 1]. Spins along [120] cost 0.296 meV per magnetic atom more, and along [3 0 −1], the hardest, 0.631. The barrier between the first two is K = 0.375 MJ/m³, to within about 0.001 from the k-points and their smearing. In our tests on insulators semilocal functionals have missed by as much as this K, so which direction is easiest is in some doubt. The order has less symmetry than the crystal, and these directions are for one of its domains.", "In meV per magnetic atom, the energy along [120] less that along [0.43 0 1] is made of +0.294 from spin–orbit coupling in second variation and +0.002 from the dipolar fields of every atom's moment, an anion's too (without a sample's shape). Half the change in each element's spin–orbit energy is Rb +0.002, Mn +0.019, Ru +0.256, Cl −0.017. That splits what two elements cause together equally between them, and would add up to the first part if second order were exact.", "The anisotropy field 2|K|/M would be 5.1 T and the hardness 3.72, but no field, magnetic hardness or energy product is given as a value where μ₀M is under 0.2 T.", "The DFT code's own check of how the spins respond is poor here, so second variation may be far off a self-consistent result.", "The remaining notes are on the crystal's structure and ground state.", "A distortion to a lower symmetry strains the crystal by up to 0.4% and shifts atoms by up to 0.02 Å, which is averaged out in the structure that is given.", "The crystal has moments on Ru, which has no U, and in our tests on such compounds the gap in r²SCAN+U+rVV10 was typically a third of HSE06's.", "The ground state leaves out spin–orbit coupling, which is strong on Ru, and can change or remove the moments, and with them the order and any gap."]}, "run_times": {"this_property": ["r²SCAN single point with force-theorem magnetic anisotropy, 2 runs (9 atoms, 80 k-points, spin-polarised): 69 s and 6.2 min (640-point k-mesh for the non-self-consistent bands) on 16 vCPUs (Intel Xeon).", "pymatgen, Ewald sums of magnetic dipoles: 1 s on 4 vCPUs (AMD EPYC).", "Together these used 2.0 vCPU-hours."]}}